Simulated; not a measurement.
{"formula": "C6H14N8NiO2", "space_group": "P2_1/c", "property": "electric field gradients and quadrupole couplings", "method": {"name": "r²SCAN+rVV10", "program": "our DFT code", "known_error": "In our tests on 74 crystals, 83 quadrupole couplings of various elements lay typically 10% from the measured ones, and within 25% four times in five, though small ones can be far off."}, "notes": ["The gradients are for atoms at rest. Vzz is the tensor's principal value of largest size. A coupling is the size of eQVzz/h, for the isotope's tabulated quadrupole moment Q (Stone, IAEA, INDC(NDS)-0833, 2021). A site's number counts its element's sites in the structure's order.", "The gradient at Ni is less sure than the known error says. In our repeats of gradients over 0.3 × 10²¹ V/m² that passed our other checks, our DFT code's and VASP's sizes differed by over a quarter at 17 of 48 sites of Ni and 12 of 44 of Ir, against 4% of all others.", "Our tests had no ²H, and no ¹⁴N in a molecule. Where water or a CH₃, NH₃ or NH₄ group turns, a measured coupling is an average, and can be far smaller."], "caution": "Some of these results are doubtful; see the notes after them.", "structure": {"cell": {"a": 5.458, "b": 6.601, "c": 14.789, "beta": 97.27}, "sites": [["Ni", "2a", 0, 0, 0], ["C", "4e", 0.1912, 0.0503, 0.7929], ["C", "4e", 0.327, 0.1213, 0.3592], ["C", "4e", 0.4236, 0.5772, 0.6029], ["O", "4e", 0.1464, 0.1266, 0.5666], ["N", "4e", 0.1986, 0.1907, 0.0658], ["N", "4e", 0.2409, 0.672, 0.5534], ["N", "4e", 0.3679, 0.1619, 0.8563], ["N", "4e", 0.4026, 0.1312, 0.1134], ["H", "4e", 0.0059, 0.0984, 0.8037], ["H", "4e", 0.1323, 0.0939, 0.3643], ["H", "4e", 0.2196, 0.0836, 0.7224], ["H", "4e", 0.2109, 0.6114, 0.3056], ["H", "4e", 0.2443, 0.6753, 0.0464], ["H", "4e", 0.377, 0.0485, 0.2975], ["H", "4e", 0.4348, 0.0521, 0.4179]], "relaxed_in": "r²SCAN+rVV10", "starting_structure": "a measured one from the Crystallography Open Database"}, "values": {"sites": {"Ni": {"Vzz_1e21_V_per_m2": -9.49, "asymmetry": 0.98, "isotope": "61Ni", "quadrupole_coupling_size_MHz": 37.2, "highest_NQR_line_MHz": 21.4}, "C1": {"Vzz_1e21_V_per_m2": 3.56, "asymmetry": 0.11}, "C2": {"Vzz_1e21_V_per_m2": 3.32, "asymmetry": 0.16}, "C3": {"Vzz_1e21_V_per_m2": 2.0, "asymmetry": 0.35}, "O": {"Vzz_1e21_V_per_m2": -20.9, "asymmetry": 0.71, "isotope": "17O", "quadrupole_coupling_size_MHz": 13.0, "highest_NQR_line_MHz": 3.6}, "N1": {"Vzz_1e21_V_per_m2": -6.5, "asymmetry": 0.11, "Vzz_axis": "at 63° to its shortest bond (to O)", "isotope": "14N", "quadrupole_coupling_size_MHz": 3.21, "highest_NQR_line_MHz": 2.5}, "N2": {"Vzz_1e21_V_per_m2": 4.66, "asymmetry": 0.66, "Vzz_axis": "at 41° to the line to its nearest atom, an H", "isotope": "14N", "quadrupole_coupling_size_MHz": 2.3, "highest_NQR_line_MHz": 2.11}, "N3": {"Vzz_1e21_V_per_m2": -8.78, "asymmetry": 0.08, "Vzz_axis": "at 87° to its shortest bond (to C)", "isotope": "14N", "quadrupole_coupling_size_MHz": 4.34, "highest_NQR_line_MHz": 3.34}, "N4": {"Vzz_1e21_V_per_m2": 7.24, "asymmetry": 0.96, "Vzz_axis": "at 27° to its shortest bond (to N)", "isotope": "14N", "quadrupole_coupling_size_MHz": 3.58, "highest_NQR_line_MHz": 3.54}, "H1": {"Vzz_1e21_V_per_m2": 2.74, "asymmetry": 0.08, "isotope": "2H", "quadrupole_coupling_size_MHz": 0.189, "highest_NQR_line_MHz": 0.146}, "H2": {"Vzz_1e21_V_per_m2": 2.72, "asymmetry": 0.07, "isotope": "2H", "quadrupole_coupling_size_MHz": 0.188, "highest_NQR_line_MHz": 0.145}, "H3": {"Vzz_1e21_V_per_m2": 2.59, "asymmetry": 0.07, "isotope": "2H", "quadrupole_coupling_size_MHz": 0.179, "highest_NQR_line_MHz": 0.137}, "H4": {"Vzz_1e21_V_per_m2": 2.78, "asymmetry": 0.07, "isotope": "2H", "quadrupole_coupling_size_MHz": 0.192, "highest_NQR_line_MHz": 0.147}, "H5": {"Vzz_1e21_V_per_m2": 3.52, "asymmetry": 0.11, "isotope": "2H", "quadrupole_coupling_size_MHz": 0.243, "highest_NQR_line_MHz": 0.189}, "H6": {"Vzz_1e21_V_per_m2": 2.72, "asymmetry": 0.06, "isotope": "2H", "quadrupole_coupling_size_MHz": 0.188, "highest_NQR_line_MHz": 0.144}, "H7": {"Vzz_1e21_V_per_m2": 2.81, "asymmetry": 0.09, "isotope": "2H", "quadrupole_coupling_size_MHz": 0.195, "highest_NQR_line_MHz": 0.15}}}, "ground_state": {"method": "r²SCAN+rVV10", "program": "our DFT code", "energy_above_hull_meV_per_atom": 271, "magnetic_order": "none"}, "notes_on_the_results": {"notes": ["By Löwdin's projections, N1's p orbital along the axis of Vzz holds 1.35 electrons, and the two across it 1.06 each on average; N3's p orbital along the axis of Vzz holds 1.57 electrons, and the two across it 1.17 each on average; N4's p orbital along the axis of Vzz holds 1.00 electrons, and the two across it 1.41 each on average. These counts move charge from anions to cations, so they compare only between sites with like neighbours, and to about 0.03 electron. In our tests such counts followed large changes of a gradient, but not always those of about 10%.", "Where the asymmetry is near 1, Vzz's sign and axis say little.", "The remaining notes are on the crystal's structure and ground state.", "Its volume ends 5% smaller than in the measured structure from which it began. The calculation leaves out thermal and zero-point expansion.", "In our tests on crystals of molecules, so narrow a gap in r²SCAN+rVV10 was typically 40 to 50% narrower than HSE06's."]}, "run_times": {"this_property": ["Our DFT code, r²SCAN+rVV10 single point with electric field gradients (62 atoms, 72 k-points): 46 s on 16 vCPUs (Intel Xeon).", "Our DFT code, r²SCAN+rVV10 single point (62 atoms, 72 k-points): 44 s on 16 vCPUs (Intel Xeon).", "Together these used 24 vCPU-minutes."]}}